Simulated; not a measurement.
{"material": "amorphous Y₀.₈Ga₀.₂O₁.₅ on monolayer MoS₂", "family": "amorphous insulators on monolayer channels", "design": {"channel": "MoS2", "host": "Y", "guest": "Ga", "share": 0.2, "nitrogen": 0}, "what": "one cell of amorphous Y₀.₈Ga₀.₂O₁.₅", "formula": "Ga8Y32O60", "method": "Quenched from the melt with the learned potential PET-MAD, which also gave the vibrations, and relaxed with its cell in r²SCAN (our DFT code). The gap with vibrations is from one snapshot, so its difference from the gap at rest is noisy. A gap is at Γ. It passes over one filled level for every 20 anions, and up to as many empty ones that are spread over fewer than ten atoms. The optical permittivity is from r²SCAN in VASP.", "check_against_measurements": {"summary": "This method failed its check, against 20 barriers for holes by photoemission on MoS₂ and WS₂ of one or more layers. A change of insulator was 1.31 eV off (root mean square), where 0.5 was allowed and predicting no change gives 1.28. The values were 1.0 eV off, and the worst, one each of TiO₂ and ZnO, 2.5 eV. Three changes of channel on silica were 0.95 eV off, against 0.57. Six conduction edges by internal photoemission were from 0.4 eV too low to 1.4 eV too high. These figures are from before hydrogen was tethered to the anions in the melt. The channel's gap, which the barrier for electrons subtracts, is unchecked, as are the density, the permittivity and the bonds.", "properties": {}}, "caveats": ["By our own rule, a cell is partly crystallised if its cations' strongest Bragg peak is over half a perfect crystal's. Glassy ones have 0.15 to 0.4 of it, and some lie between.", "The hybrid's gaps of these glasses can miss those of real films by about 2 eV either way. Silica's is 9.9 eV against a measured 8.9 (Afanas'ev and Stesmans, 2000)."], "quench_ps": 13.8, "partly_crystallised": false, "density_g_cm3": 5.031, "optical_permittivity_zz": 3.701, "gap_ev": {"r2scan": 3.938, "hse06": 4.954, "dielectric_dependent_pbe0": 5.873, "dielectric_dependent_pbe0_with_vibrations": 5.477}, "cations": {"Ga": {"anions_around": 4.25, "median_bond_angstrom": 1.857}, "Y": {"anions_around": 6.312, "median_bond_angstrom": 2.296}}, "largest_force_left_ev_angstrom": 0.043, "structure_from_learned_potential": {"lattice_angstrom": [[11.364, 0.0, 0.0], [0.0, 11.364, 0.0], [0.0, 0.0, 11.364]], "sites_fractional": [["Ga", 0.4772, 0.3244, 0.2085], ["Y", 0.6053, 0.8901, 0.5779], ["Ga", 0.1966, 0.2104, 0.1582], ["Y", 0.2933, 0.4045, 0.9887], ["Y", 0.5682, 0.5738, 0.057], ["O", 0.6109, 0.4293, 0.2625], ["O", 0.4169, 0.4644, 0.1306], ["Y", 0.3919, 0.1136, 0.7528], ["O", 0.0063, 0.0638, 0.4597], ["O", 0.7641, 0.7446, 0.5958], ["O", 0.1338, 0.306, 0.0395], ["O", 0.648, 0.8653, 0.7688], ["O", 0.4403, 0.0026, 0.9045], ["Y", 0.043, 0.4561, 0.1805], ["O", 0.9778, 0.183, 0.7362], ["O", 0.2199, 0.7977, 0.7624], ["O", 0.5855, 0.2061, 0.161], ["O", 0.8661, 0.4119, 0.8159], ["Y", 0.4075, 0.1296, 0.4414], ["O", 0.3604, 0.2789, 0.8477], ["Y", 0.0048, 0.2995, 0.8932], ["O", 0.533, 0.4446, 0.7295], ["Ga", 0.8862, 0.7615, 0.2156], ["O", 0.7911, 0.8893, 0.189], ["Y", 0.9463, 0.4232, 0.6393], ["O", 0.5026, 0.6726, 0.2313], ["Y", 0.9798, 0.2046, 0.3359], ["Y", 0.8452, 0.767, 0.7815], ["O", 0.9209, 0.3996, 0.0446], ["O", 0.7112, 0.2075, 0.4316], ["O", 0.4802, 0.701, 0.6344], ["O", 0.568, 0.9481, 0.1565], ["O", 0.2059, 0.0351, 0.7248], ["Y", 0.6951, 0.0349, 0.3075], ["O", 0.2833, 0.2649, 0.5802], ["Y", 0.7756, 0.2841, 0.1129], ["Y", 0.6734, 0.8434, 0.031], ["Y", 0.1416, 0.608, 0.7757], ["O", 0.3073, 0.5345, 0.848], ["O", 0.258, 0.7889, 0.1934], ["Y", 0.9356, 0.0055, 0.0857], ["O", 0.517, 0.736, 0.972], ["O", 0.022, 0.859, 0.192], ["O", 0.5278, 0.9744, 0.406], ["O", 0.0465, 0.3179, 0.5012], ["Y", 0.1051, 0.7472, 0.0564], ["Y", 0.4567, 0.826, 0.8173], ["Y", 0.4403, 0.86, 0.2747], ["O", 0.8789, 0.3588, 0.2695], ["O", 0.9667, 0.917, 0.7133], ["Y", 0.3457, 0.4074, 0.7111], ["O", 0.1423, 0.3066, 0.2789], ["O", 0.1568, 0.5408, 0.3345], ["Y", 0.6318, 0.5859, 0.6603], ["O", 0.5101, 0.1776, 0.6001], ["O", 0.1063, 0.8264, 0.4711], ["O", 0.2401, 0.5648, 0.5838], ["O", 0.7341, 0.3811, 0.6042], ["O", 0.7317, 0.6689, 0.0851], ["Y", 0.1137, 0.1597, 0.5987], ["Y", 0.2383, 0.3832, 0.429], ["Y", 0.2629, 0.8861, 0.5824], ["O", 0.893, 0.5217, 0.4635], ["O", 0.6761, 0.4192, 0.9955], ["O", 0.9943, 0.6771, 0.8964], ["O", 0.0855, 0.9274, 0.9612], ["Ga", 0.5438, 0.5575, 0.3352], ["Y", 0.9278, 0.9051, 0.5161], ["Y", 0.3038, 0.6078, 0.2279], ["Y", 0.45, 0.0805, 0.0821], ["O", 0.7534, 0.9648, 0.4808], ["O", 0.3478, 0.2413, 0.1097], ["O", 0.9953, 0.6209, 0.6473], ["O", 0.1077, 0.4123, 0.7631], ["O", 0.2441, 0.0383, 0.4698], ["O", 0.8671, 0.1646, 0.9689], ["O", 0.9596, 0.6345, 0.1456], ["O", 0.8287, 0.9106, 0.934], ["O", 0.3388, 0.0221, 0.2358], ["Y", 0.8419, 0.0649, 0.8045], ["Ga", 0.6642, 0.221, 0.5865], ["Ga", 0.1158, 0.9223, 0.8058], ["Y", 0.7491, 0.3959, 0.4022], ["O", 0.3485, 0.7763, 0.4354], ["O", 0.6549, 0.5846, 0.4501], ["O", 0.0905, 0.0933, 0.1961], ["O", 0.7025, 0.1755, 0.7398], ["O", 0.8962, 0.7478, 0.3798], ["O", 0.842, 0.1259, 0.2156], ["Y", 0.0676, 0.6404, 0.4697], ["Ga", 0.8021, 0.6544, 0.4681], ["O", 0.4033, 0.5289, 0.4117], ["Ga", 0.3715, 0.6442, 0.5252], ["Y", 0.85, 0.5569, 0.972], ["Y", 0.6847, 0.3577, 0.8126], ["Y", 0.1667, 0.9422, 0.3015], ["O", 0.1869, 0.5597, 0.0823], ["O", 0.7337, 0.6135, 0.8181], ["O", 0.4319, 0.9444, 0.6541], ["O", 0.394, 0.2924, 0.3443]]}, "structure_after_r2scan": {"lattice_angstrom": [[11.242, -0.231, 0.098], [-0.231, 11.356, -0.368], [0.098, -0.368, 11.296]], "sites_fractional": [["Ga", 0.4725, 0.3161, 0.2022], ["Y", 0.595, 0.8954, 0.5868], ["Ga", 0.185, 0.2132, 0.1409], ["Y", 0.2958, 0.3934, 0.9773], ["Y", 0.5669, 0.5712, 0.0571], ["O", 0.607, 0.4175, 0.2633], ["O", 0.4162, 0.4558, 0.1269], ["Y", 0.4494, 0.1186, 0.7687], ["O", 0.0046, 0.0591, 0.4419], ["O", 0.7739, 0.7569, 0.6128], ["O", 0.143, 0.2689, 0.9996], ["O", 0.6142, 0.8635, 0.781], ["O", 0.4107, 0.9953, 0.9106], ["Y", 0.0263, 0.4683, 0.1992], ["O", 0.9556, 0.1895, 0.7179], ["O", 0.2209, 0.8015, 0.7616], ["O", 0.5819, 0.1883, 0.1591], ["O", 0.8566, 0.423, 0.8159], ["Y", 0.4066, 0.1327, 0.4416], ["O", 0.4067, 0.2974, 0.8344], ["Y", 0.9953, 0.2979, 0.886], ["O", 0.5667, 0.4727, 0.7147], ["Ga", 0.8551, 0.7663, 0.2072], ["O", 0.7867, 0.9024, 0.1542], ["Y", 0.9441, 0.4114, 0.6407], ["O", 0.5022, 0.6653, 0.2365], ["Y", 0.9688, 0.2041, 0.3314], ["Y", 0.9156, 0.7627, 0.7846], ["O", 0.9262, 0.3989, 0.0462], ["O", 0.7338, 0.1885, 0.3983], ["O", 0.4734, 0.7113, 0.6364], ["O", 0.5529, 0.9262, 0.1324], ["O", 0.2134, 0.055, 0.7323], ["Y", 0.6825, 0.0418, 0.256], ["O", 0.2946, 0.2752, 0.5687], ["Y", 0.7742, 0.284, 0.1028], ["Y", 0.6797, 0.8305, 0.9888], ["Y", 0.1563, 0.5917, 0.781], ["O", 0.321, 0.5287, 0.8451], ["O", 0.2596, 0.7835, 0.1963], ["Y", 0.9406, 0.0046, 0.0708], ["O", 0.525, 0.6997, 0.927], ["O", 0.0083, 0.8617, 0.1947], ["O", 0.5585, 0.9654, 0.4023], ["O", 0.0522, 0.3157, 0.4957], ["Y", 0.1062, 0.7427, 0.0717], ["Y", 0.4207, 0.8242, 0.8199], ["Y", 0.443, 0.8526, 0.2804], ["O", 0.8694, 0.3621, 0.2732], ["O", 0.9953, 0.9251, 0.7043], ["Y", 0.3814, 0.4136, 0.6979], ["O", 0.1321, 0.3164, 0.2615], ["O", 0.1539, 0.5443, 0.3426], ["Y", 0.6279, 0.6541, 0.734], ["O", 0.535, 0.1713, 0.5873], ["O", 0.0868, 0.8248, 0.4718], ["O", 0.2391, 0.5649, 0.5866], ["O", 0.7599, 0.324, 0.6001], ["O", 0.7294, 0.6764, 0.103], ["Y", 0.1199, 0.1683, 0.6036], ["Y", 0.2361, 0.3827, 0.4233], ["Y", 0.2497, 0.8956, 0.5864], ["O", 0.8895, 0.5362, 0.4674], ["O", 0.6772, 0.4262, 0.9908], ["O", 0.017, 0.6624, 0.9097], ["O", 0.0956, 0.9161, 0.9649], ["Ga", 0.5444, 0.5523, 0.3362], ["Y", 0.9169, 0.9164, 0.5208], ["Y", 0.3009, 0.6012, 0.2293], ["Y", 0.4317, 0.0617, 0.0898], ["O", 0.7554, 0.0241, 0.5939], ["O", 0.3457, 0.2328, 0.1023], ["O", 0.0006, 0.6159, 0.6664], ["O", 0.1068, 0.4015, 0.7573], ["O", 0.2375, 0.0427, 0.4797], ["O", 0.8656, 0.1651, 0.9596], ["O", 0.9512, 0.6372, 0.1564], ["O", 0.8404, 0.9149, 0.9094], ["O", 0.3465, 0.0165, 0.262], ["Y", 0.8145, 0.0635, 0.7939], ["Ga", 0.6966, 0.1706, 0.5562], ["Ga", 0.1335, 0.9428, 0.8144], ["Y", 0.7408, 0.3911, 0.4109], ["O", 0.3395, 0.7776, 0.4414], ["O", 0.6492, 0.5764, 0.4571], ["O", 0.0949, 0.0897, 0.1942], ["O", 0.6453, 0.1587, 0.8063], ["O", 0.8308, 0.7801, 0.3743], ["O", 0.8448, 0.132, 0.1922], ["Y", 0.0719, 0.6382, 0.4894], ["Ga", 0.7895, 0.6623, 0.4733], ["O", 0.3971, 0.5285, 0.408], ["Ga", 0.3697, 0.6487, 0.5247], ["Y", 0.8527, 0.5569, 0.9809], ["Y", 0.6738, 0.3494, 0.7987], ["Y", 0.1539, 0.9492, 0.3097], ["O", 0.1826, 0.546, 0.0853], ["O", 0.765, 0.6735, 0.8621], ["O", 0.4264, 0.9486, 0.6555], ["O", 0.391, 0.2856, 0.3405]]}, "run_times": ["r²SCAN and HSE06 on the channel in our DFT code, 2 runs (3 to 12 atoms): 8 to 30 s each on 16 vCPUs (AMD EPYC, Intel Xeon).", "melt, quench and vibrations of the glass with PET-MAD, 6 runs (100 atoms): 1,269 to 1,953 s each on 4 vCPUs (AMD EPYC).", "r²SCAN relaxation of the glass in our DFT code, 6 runs (100 atoms): 99 to 642 s each on 16 vCPUs (AMD EPYC, Intel Xeon).", "levels of the glass in our DFT code, once with HSE06 and twice with dielectric-dependent PBE0, 6 runs (100 atoms): 203 to 307 s each on 16 vCPUs (AMD EPYC).", "melt and quench of the film with PET-MAD, 16 runs (127 atoms): 789 to 1,970 s each on 4 vCPUs (AMD EPYC, Intel Xeon).", "relaxation of the sheet on the film with PET-MAD and D3, 16 runs (163 atoms): 282 to 699 s each on 4 vCPUs (AMD EPYC, Intel Xeon).", "r²SCAN+rVV10 relaxation of the stack in our DFT code, 16 runs (163 atoms): 71 to 140 s each on 16 vCPUs (AMD EPYC)."]}